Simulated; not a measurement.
{"formula": "La4RhSi3", "space_group": "Pmm2", "property": "magnetic ground state among collinear orders", "method": {"name": "r²SCAN", "program": "dft", "known_error": "On metals with no moment on V to Ni or in an f shell in our tests, it told rightly whether a magnet has a net moment or is an antiferromagnet in 4 of 7, gave moments to 7 of 18 that have no magnetic order, and made weak magnets' moments several times too large. Its competing phases and elements may have used any of our builds. Put on one zero, their energies agreed within 0.13 meV per atom in nine of ten, but about one magnetic run in fifty ended in another state."}, "notes": ["The moments are spins alone, and a site's is that within a sphere whose radius is about 0.4 of its atom's shortest bond.", "A label such as La2 counts that element's sites, in the structure's order.", "The polarisation is averaged over about 0.1 eV.", "r²SCAN can give a metal moments that are too large, or that the real one lacks, and can choose the wrong order."], "caution": "Some of these results are doubtful; see the notes after them.", "values": {"magnetic_order": "ferromagnetic", "kind_of_order_is_decided_in_this_method": false, "net_moment_μB_per_formula_unit": 1.08, "magnetisation_T": 0.062, "site_moments_μB": {"La2": 0.15, "La3": 0.16}, "spin_polarisation_at_fermi_level_percent": 6, "list_of_orders": [{"order": "spins opposed in all of the La2–La3 pairs at 9.27 Å", "energy_meV_per_magnetic_atom": -0.1}, {"order": "parallel spins", "energy_meV_per_magnetic_atom": 0}, {"order": "parallel spins (0.1 μB on La)", "energy_meV_per_magnetic_atom": 8.0}, {"order": "no moments", "energy_meV_per_magnetic_atom": 27}]}, "structure": {"cell": {"a": 4.077, "b": 4.48, "c": 11.182}, "sites": [["La", "1a", 0, 0, 0], ["La", "1b", 0, 0.5, 0.4904], ["La", "1c", 0.5, 0, 0.7066], ["La", "1d", 0.5, 0.5, 0.216], ["Rh", "1a", 0, 0, 0.2801], ["Si", "1b", 0, 0.5, 0.7868], ["Si", "1c", 0.5, 0, 0.4102], ["Si", "1d", 0.5, 0.5, 0.9173]], "relaxed_in": "r²SCAN", "starting_structure": "a calculated one from the Alexandria database"}, "ground_state": {"method": "r²SCAN", "program": "dft", "energy_above_hull_meV_per_atom": 69}, "notes_on_the_results": {"notes": ["By their coarse meshes of k-points, the list's energies can be several meV off.", "The magnetic order is undecided, since the lowest states are too close to rank with confidence. One of them has opposed spins and no net moment, and the values are for another.", "No state is clearly lower than this one, of those found from eight collinear starts. The list's distances and energies, per magnetic atom, are from rougher runs with fewer k-points, on the structure relaxed from parallel spins. With the two compared states relaxed and with the full k-points, the best other state lies 0.2 meV per magnetic atom higher. Most of the moment lies outside the spheres of the atoms that count as magnetic, so these energies aren't couplings between those atoms' spins. One rougher run, whose opposed spins are slight within the atomic spheres, ended 0.2 meV per magnetic atom above parallel spins, and isn't counted among the other states. The atoms that count as magnetic here are half of the La."]}}